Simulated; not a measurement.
{"formula": "MoSeS", "space_group": "R3m", "property": "Bader charges", "method": {"name": "r²SCAN+rVV10, with Bader's analysis of the density", "program": "our DFT code", "known_error": "In our tests on over 100 crystals, our DFT code's and VASP's mean charges of an element differed by 0.01 e in the median, and by about 0.3 e at most, in perchlorates, where our DFT code's match a calculation with all the electrons."}, "notes": ["A Bader charge is not an oxidation state: in a salt it's usually smaller, and in an alloy it also counts how the atoms share the space.", "Our own script averages the atoms' charges, and gives any maximum of the density on a bond between two like atoms of a non-metal or metalloid to those atoms."], "caution": "The crystal's structure or ground state is in some doubt; see the notes after the results.", "values": {"mean_charges_e": {"Mo": 1.19, "Se": -0.49, "S": -0.7}, "mean_basin_volumes_Å3": {"Mo": 13.1, "Se": 23.1, "S": 21.6}}, "structure": {"cell": {"a": 3.241, "c": 19.07}, "sites": [["Mo", "3a", 0, 0, 0], ["Se", "3a", 0, 0, 0.2447], ["S", "3a", 0, 0, 0.4131]], "relaxed_in": "r²SCAN+rVV10", "starting_structure": "a calculated one from the Open Quantum Materials Database"}, "ground_state": {"method": "r²SCAN+rVV10", "program": "our DFT code", "energy_above_hull_meV_per_atom": 7, "magnetic_order": "none"}, "notes_on_the_results": {"notes": ["The remaining notes are on the crystal's structure and ground state.", "At its size, the gap in r²SCAN+rVV10 is typically 20 to 40% too narrow, by our tests, and can be under half the real one."]}, "run_times": {"this_property": ["Our DFT code, r²SCAN+rVV10 single point with Bader charges (3 atoms, 722 k-points): 9 s on 4 vCPUs (AMD EPYC)."]}}